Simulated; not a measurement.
{"formula": "Cu2Au4Al", "space_group": "I4/mmm", "property": "relaxed structure and formation energy", "method": {"name": "r²SCAN", "program": "our DFT code", "known_error": "On alloys and other crystals with few anions or none in our tests, it missed measured formation enthalpies by 0.05 eV per atom and volumes by 1.5% on average. Its competing phases and elements may have used any of our builds. Put on one zero, their energies agreed within 0.13 meV per atom in nine of ten, but about one magnetic run in fifty ended in another state."}, "notes": ["A learned potential took the relaxation's first steps, and DFT finished it. No distortion of lower symmetry was looked for, except any that an order of spins or orbitals brings, so the crystal may be unstable against one.", "The values with spin–orbit coupling rest on a further run, with no atom moved. All the others leave it out. In our tests on six compounds, our DFT code and VASP differed by 0.01 eV per atom on average in the coupling's effect on the formation energy.", "The hull is built from a list of measured and predicted phases of these elements, in the same method. Most of those were relaxed by a learned potential and then loosely by DFT, which in a few left the potential's cell as it was.", "In our tests the cohesive energies of 22 transition metals missed by 0.4 eV per atom on average, and a compound carries its elements' errors in proportion.", "The states at the Fermi level are averaged over about 0.1 eV.", "The formation energy is relative to fcc Cu, fcc Au and fcc Al.", "Our list of phases has no other structure of this formula, so none was compared."], "values": {"formation_energy_eV_per_atom": -0.154, "energy_above_hull_meV_per_atom": 22, "cohesive_energy_eV_per_atom": 3.74, "band_gap_eV": 0.0, "states_at_fermi_level_per_eV_per_atom": 0.3, "unenhanced_sommerfeld_coefficient_mJ_per_K2_per_mol_of_atoms": 0.7, "density_g_per_cm3": 13.65, "volume_Å3_per_atom": 16.37, "magnetic_order": "none", "formation_energy_with_spin_orbit_eV_per_atom": -0.164, "band_gap_with_spin_orbit_eV": 0.0, "states_at_fermi_level_with_spin_orbit_per_eV_per_atom": 0.3, "dimensions_of_bonding": 3, "is_polar": false, "nearest_neighbours_Å": {"Au–Al": 2.67, "Cu–Au": 2.67}, "neighbours": {"Cu": "8 Au at 2.67 Å and 2 Al at 2.88 Å", "Au": "2 Al at 2.67 Å, 4 Cu at 2.67 Å and 4 Au at 2.88 Å", "Al": "8 Au at 2.67 Å and 4 Cu at 2.88 Å [cuboctahedron]"}, "shortest_distances_of_other_pairs_Å": {"Cu–Cu": 3.45}, "lowest_mixture_of_other_formulas": [{"formula": "Cu3Au4Al", "space_group": "I4/mmm", "share_of_atoms": 0.457, "formation_energy_eV_per_atom": -0.16, "structure_is_from": "Alexandria"}, {"formula": "CuAu3Al", "space_group": "Cmcm", "share_of_atoms": 0.286, "formation_energy_eV_per_atom": -0.223, "structure_is_from": "Alexandria"}, {"formula": "Cu2Au6Al", "space_group": "Fmmm", "share_of_atoms": 0.257, "formation_energy_eV_per_atom": -0.151, "structure_is_by_analogy": true}], "energy_above_that_mixture_meV_per_atom": 22}, "structure": {"cell": {"a": 5.76, "c": 6.907}, "sites": [["Cu", "4c", 0, 0.5, 0], ["Au", "8f", 0.25, 0.25, 0.25], ["Al", "2a", 0, 0, 0]], "relaxed_in": "r²SCAN", "before_relaxation": {"source": "a calculated one from the Alexandria database", "space_group": "I4/mmm", "cell": {"a": 5.824, "c": 6.992}, "sites": [["Cu", "4c", 0, 0.5, 0], ["Au", "8f", 0.25, 0.25, 0.25], ["Al", "2a", 0, 0, 0]]}}, "notes_on_the_results": {"notes": ["The relaxed crystal is itself among the listed phases, one from Alexandria.", "No lower state came from starting with parallel spins."]}, "run_times": {"relaxation_and_ground_state": ["The learned potential PET-MAD, first guess at the structure, which DFT may not use (7 atoms): 14 s on 4 vCPUs (Intel Xeon).", "Our DFT code, r²SCAN single point, 5 runs (7 atoms): from 4 s (7×7×7 k-mesh, light settings) to 13 s (7×7×7 k-mesh, spin-polarised, light settings) on 4 vCPUs (Intel Xeon), summing to 39 s.", "Our DFT code, r²SCAN relaxation, 2 runs (7 atoms, 6 steps): 9 s (7×7×7 k-mesh) and 13 s (9×9×9 k-mesh) on 4 vCPUs.", "Our DFT code, r²SCAN single point with band energies (7 atoms, 384 k-points, bands at 163 k-points): 5 s on 16 vCPUs (AMD EPYC).", "Our DFT code, r²SCAN single point with density of states (7 atoms, 6×6×6 k-mesh, 12×12×12 k-mesh for the density of states): 11 s on 4 vCPUs (AMD EPYC 9R45).", "Our DFT code, r²SCAN+SOC single point with density of states (7 atoms, 6×6×6 k-mesh, 12×12×12 k-mesh for the density of states): 3 s on one H100 GPU.", "Together these used 7.1 vCPU-minutes and 3 s of an H100."]}}